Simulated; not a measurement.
{"formula": "Er6MnTe2", "space_group": "P-62m", "property": "electric field gradients and quadrupole couplings", "method": {"name": "r²SCAN+rVV10", "program": "our DFT code", "known_error": "In our tests on 74 crystals, none a known magnet or with a U, 83 quadrupole couplings lay typically 10% from the measured ones, but small ones can be far off, and in four salts with nearly degenerate d orbitals Fe's Mössbauer splittings were mostly 1.6 to 3 times too large."}, "notes": ["The gradients are for atoms at rest. Vzz is the tensor's principal value of largest size. A coupling is the size of eQVzz/h, for the isotope's tabulated quadrupole moment Q (Stone, IAEA, INDC(NDS)-0833, 2021). A site's number counts its element's sites in the structure's order.", "Spin–orbit coupling is left out, which can move the gradients at and beside Te. In our tests it moved some heavy elements' by next to nothing, and Bi's in Bi₂Se₃ by over half.", "The gradients are those of the magnetic state, whose order, uneven filling of the orbitals or slight distortion can give a site a gradient or an asymmetry that the structure's symmetry forbids. Where it makes a site's atoms differ, the largest is given. An NQR line leaves out the hyperfine field of that order, which would split it.", "In our tests on five metals of lanthanides with 4f in the core, each relaxed in both codes, our DFT code's and VASP's gradients at atoms other than the lanthanide and Pt differed by up to a quarter, and small ones and their asymmetries by more.", "Any hyperfine field from the 4f moments of Er is left out.", "The remaining notes are on the crystal's structure and ground state.", "Er is calculated as trivalent, with its 4f electrons held in the core, so their moment and levels are left out. Its PAW file is pslibrary's, regenerated with an added f projector that was set by agreement with VASP.", "The ground state's values with spin–orbit coupling are our DFT code's without it, plus the changes that VASP finds in r²SCAN, since our DFT code can't add it with our PAW files that hold 4f electrons in the core.", "r²SCAN+rVV10 can give a metal moments that are too large, or that the real one lacks, and can choose the wrong order."], "caution": "Some of these results are doubtful; see the notes after them.", "structure": {"cell": {"a": 8.129, "c": 4.083}, "sites": [["Er", "3f", 0.395, 0, 0], ["Er", "3g", 0.7603, 0, 0.5], ["Mn", "1a", 0, 0, 0], ["Te", "2d", "1/3", "2/3", 0.5]], "relaxed_in": "r²SCAN+rVV10", "starting_structure": "a calculated one from the Materials Project"}, "values": {"sites": {"Er1": {"Vzz_1e21_V_per_m2": null}, "Er2": {"Vzz_1e21_V_per_m2": null}, "Mn": {"Vzz_1e21_V_per_m2": 2.38, "asymmetry": 0.0, "Vzz_axis": "along c", "isotope": "55Mn", "quadrupole_coupling_size_MHz": 19.0, "highest_NQR_line_MHz": 5.69}, "Te": {"Vzz_1e21_V_per_m2": -4.54, "asymmetry": 0.0}}}, "ground_state": {"method": "r²SCAN+rVV10", "program": "our DFT code", "energy_above_hull_meV_per_atom": 0, "magnetic_order_without_4f_moments": "ferromagnetic"}, "notes_on_the_results": {"notes": ["In 10²¹ V/m², Vzz comes out as −12.0 (asymmetry 0.52) at Er1 and −7.47 (asymmetry 0.22) at Er2. That isn't given as a value, since the 4f electrons are frozen as a round shell, which leaves out their own gradient.", "By Löwdin's projections, Mn's d orbitals hold 5.67 electrons, and dxy + dx²−y² − (dxz + dyz)/2 − dz² is −0.14, with z along the axis of Vzz. These counts move charge from anions to cations, so they compare only between sites with like neighbours, and to about 0.03 electron. A positive imbalance makes Vzz more positive, but uneven p orbitals, which aren't counted, often outweigh it.", "At Te, a coarser mesh of k-points may change the gradient by up to a quarter, or by 0.04 × 10²¹ V/m² where it is small."]}, "run_times": {"this_property": ["Our DFT code, r²SCAN+rVV10 single point with electric field gradients, 2 runs (9 atoms, spin-polarised): 76 s (1,024 k-points) and 1.9 min (2,000 k-points) on 16 vCPUs (AMD EPYC).", "Our DFT code, r²SCAN+rVV10 single point (9 atoms, 432 k-points, spin-polarised): 45 s on 16 vCPUs (AMD EPYC).", "Together these used 63 vCPU-minutes."]}}